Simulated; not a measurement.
{"formula": "LaBiO3", "space_group": "Pnma", "property": "Seebeck coefficient against doping and temperature", "of": {"carriers": "electrons"}, "method": {"name": "Boltzmann equation at a constant relaxation time, on HSE06's bands with spin–orbit coupling, as our own script fitted them to its levels and r²SCAN's", "program": "The DFT code and BoltzTraP2 26.3.1", "known_error": "In our only tests with gaps over 1 eV in r²SCAN, on three oxides and TiCoSb, whose gaps reach 2.2 eV, it fell short of all 14 measured coefficients, typically by a third. Our checks add no k-points between the lines that a note describes, so a value can occasionally be off by several times what they show, above all where many bands cross near an edge, as in a supercell."}, "notes": ["Each mass is that of one parabolic band with as many electrons and the same conductivity or Seebeck coefficient.", "The values without an axis are for grains of all orientations side by side.", "While one sign of carrier conducts, the coefficient depends on how the relaxation time changes with energy, and not on its length. The second set of values has scattering in proportion to the density of states, which in doped crystals missed measurements by more, nearly always falling short, and sometimes had the wrong sign.", "Doping only moves the Fermi level in the static crystal's bands, which is crude at 10²¹ per cm³. Phonon drag and polarons are left out, and whether the crystal can be so doped or so heated isn't calculated.", "The remaining notes are on the crystal's structure and ground state.", "With spin–orbit coupling a gap in r²SCAN is usually too narrow, so it needn't be nearer the real one than the gap without."], "caution": "Some of these results are doubtful; see the notes after them.", "values": {"net_doping_per_cm3": [1e+18, 1e+19, 1e+20, 1e+21], "seebeck_coefficient_microvolt_per_K": {"300 K": [-698, -499, -304, -125], "600 K": [-765, -567, -369, -171], "900 K": [-790, -592, -393, -192]}, "seebeck_coefficient_with_scattering_by_density_of_states_microvolt_per_K": {"300 K": [-638, -440, -248, -102], "600 K": [-743, -545, -349, -169], "900 K": [-787, -589, -391, -197]}, "seebeck_coefficient_by_axis_microvolt_per_K": {"a": {"300 K": [-706, -507, -310, -121], "600 K": [-761, -563, -364, -164], "900 K": [-784, -586, -387, -185]}, "b": {"300 K": [-668, -470, -275, -97], "600 K": [-734, -535, -337, -141], "900 K": [-764, -566, -368, -169]}, "c": {"300 K": [-710, -512, -318, -144], "600 K": [-785, -586, -388, -189], "900 K": [-806, -607, -409, -206]}}, "conductivity_over_relaxation_time_1e18_per_ohm_m_s": {"300 K": [0.013, 0.13, 1.3, 13], "600 K": [0.012, 0.12, 1.2, 12], "900 K": [0.011, 0.11, 1.1, 11]}, "conductivity_over_relaxation_time_by_axis_1e18_per_ohm_m_s": {"a": {"300 K": [0.014, 0.14, 1.5, 16], "600 K": [0.014, 0.14, 1.4, 14], "900 K": [0.013, 0.13, 1.3, 12]}, "b": {"300 K": [0.01, 0.099, 0.98, 8.2], "600 K": [0.0075, 0.075, 0.74, 6.4], "900 K": [0.006, 0.06, 0.6, 5.3]}, "c": {"300 K": [0.013, 0.13, 1.4, 15], "600 K": [0.015, 0.15, 1.5, 15], "900 K": [0.015, 0.15, 1.5, 15]}}, "fermi_level_above_the_conduction_band_bottom_eV": {"300 K": [-0.14, -0.08, -0.02, 0.07], "600 K": [-0.34, -0.22, -0.1, 0.04], "900 K": [-0.55, -0.37, -0.19, 0.01]}, "conductivity_mass_in_electron_masses": {"300 K": [2.2, 2.2, 2.2, 2.2], "600 K": [2.3, 2.3, 2.3, 2.4], "900 K": [2.5, 2.5, 2.5, 2.6]}, "seebeck_mass_in_electron_masses": {"300 K": [4.9, 4.9, 4.9, 4.8], "600 K": [4.1, 4.1, 4.1, 3.7], "900 K": [3.3, 3.3, 3.3, 3.0]}, "highest_power_factor_over_relaxation_time_1e10_W_per_m_K2_s": {"300 K": 21, "600 K": 35, "900 K": 40}, "doping_at_that_power_factor_per_cm3": {"300 K": 7e+20, "600 K": 9e+20, "900 K": 1e+21}, "seebeck_coefficient_at_that_power_factor_microvolt_per_K": {"300 K": -147, "600 K": -177, "900 K": -192}, "gap_of_these_bands_eV": 3.55}, "structure": {"cell": {"a": 6.55, "b": 8.756, "c": 6}, "sites": [["La", "4a", 0, 0, 0], ["Bi", "4c", 0.0225, 0.25, 0.4868], ["O", "4c", 0.4345, 0.25, 0.6736], ["O", "8d", 0.1728, 0.5764, 0.6508]], "relaxed_in": "r²SCAN", "starting_structure": "a calculated one from the Alexandria database"}, "ground_state": {"method": "r²SCAN", "program": "dft", "energy_above_hull_meV_per_atom": 79, "magnetic_order": "none"}, "notes_on_the_results": {"notes": ["The bands are r²SCAN's, corrected by a fit to HSE06's own levels at 38 k-points. Near the edges the fit misses a point that is left out of it by about 2 meV, on average.", "The bands have a gap of 3.55 eV, against a gap of 2.90 eV in r²SCAN with spin–orbit coupling. HSE06 places f bands only roughly, so these results would be unreliable if the narrow f bands of La lay near a band edge, which this calculation doesn't tell.", "Within 0.3 eV of their bottom, the conduction bands have minima at the zone-boundary point k = (0, 0.5, 0.5) (one valley, shared by 2 bands), at Γ (one valley, 0.02 eV higher) and at the zone-boundary point k = (0.5, 0, 0.5) (one valley, 0.07 eV higher). Here k is in the reciprocal axes of the conventional cell. Valleys with a barrier of under 15 meV between them count as one. Where two bands cross, the interpolation can make the crossing look like a valley.", "The sums count the calculated bands' states within 1.2 eV of the band edges, with BoltzTraP2's limit on the Fermi function's argument (fd._FD_XMAX) set to 60. For the second set, our script finds the mean squared velocity at each energy in bins of 0.005 meV, on up to eight randomly shifted k-meshes.", "BoltzTraP2 interpolated the bands from 464 k-points that symmetry leaves distinct, and misses further points near the edges by about 1 meV. The crystal's lattice planes lie up to 8.8 Å apart, so each k-point near a band edge was put on a line of 12 across the zone, at right angles to those planes. As a check, the sums were repeated with lines of half as many, and with a Fourier series that is smoother from one line to the next, each time with other random shifts. That changes the given tables of Seebeck coefficients and conductivities by 2% or less, with a coefficient's size taken as at least 86 μV/K and at most 500.", "The highest power factor is sought among the dopings of 10¹⁷ to 10²¹ per cm³ that give the coefficient the carriers' own sign, and leave the Fermi level within 0.5 eV of the gap. At 900 K it is still rising at one of those limits.", "The remaining notes are on the crystal's structure and ground state.", "Without spin–orbit coupling, a wide gap in r²SCAN of an oxide of Bi is typically within about 10% of the measured edge of absorption."]}, "run_times": {"this_property": ["r²SCAN+SOC single point with band energies, 7 runs (20 atoms, 36 k-points): from 10 s (bands at 9 k-points) to 39 s (bands at 67 k-points) on 16 vCPUs, summing to 2.7 min.", "Gaussian-process model of a hybrid's correction to the bands, 3 runs: 1 to 2 s each on 4 vCPUs, summing to 4 s.", "HSE06+SOC single point with band energies, 4 runs (20 atoms, 18 k-points, light settings): from 73 s (bands at 9 k-points) to 2.4 min (bands at 6 k-points) on 32 vCPUs, summing to 7.8 min.", "r²SCAN+SOC single point with band energies, 4 runs (20 atoms, 36 k-points): from 61 s (bands at 69 k-points) to 2.1 min (bands at 70 k-points) on 16 vCPUs (Intel Xeon), summing to 6.8 min.", "BoltzTraP2, band interpolation and Boltzmann transport, 3 runs (20 atoms, 10 bands): from 12 s (464 irreducible k-points) to 14 s (311 irreducible k-points) on 4 vCPUs (AMD EPYC), summing to 38 s.", "BoltzTraP2, band interpolation and search for valleys (20 atoms, 10 bands, 192 irreducible k-points): 3 s on 4 vCPUs (AMD EPYC).", "Together these used 6.7 vCPU-hours."]}}